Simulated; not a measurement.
{"subject": "Diffusion of one Zn adatom on monolayer MoTe₂", "series": ["Adatoms on monolayer MoTe₂, in which the adatom changes", "Zn adatoms on free-standing monolayers, in which the monolayer changes"], "substrate": "The cell has Mo₁₆Te₃₂ and one adatom, in 14.16 × 14.16 Å at 60°, and is 19.1 Å high. The sheet is free-standing, with no atom held, and its unstrained r²SCAN+rVV10 lattice constant is 3.540 Å. The clean slab was relaxed in each semilocal method, also from one random shake, which found nothing lower by over 0.02 eV.", "method": {"r²SCAN+rVV10": "Plane-wave PAW in the DFT code, with a cutoff of 450 eV (the middle of a smooth one), 2 × 2 k-points centred on Γ, Gaussian smearing of 0.01 eV extrapolated to zero, and a dipole correction. Spin is collinear, with a free moment. Each site and saddle is converged to 0.03 eV/Å on DFT's own forces, and each saddle's DFT curvature along its path is negative or nearly zero, unless a doubt says otherwise. Forces had an SCF tolerance of 1e-6 eV an atom, which is looser than the default. Each energy had the default, and the program's search for lower electronic states.", "rev-vdW-DF2": "Converged in the same way at its own lattice constant (-0.0%), with a cutoff of 420 eV. Its points began at r²SCAN+rVV10's, and it had no search of its own for other sites or paths.", "PBEsol": "Converged in the same way at its own lattice constant (-1.4%), with a cutoff of 420 eV. Its points began at r²SCAN+rVV10's, and it had no search of its own for other sites or paths.", "HSE06+D3(BJ)": "Single points on r²SCAN+rVV10's structures, at 420 eV, with the search for lower electronic states. D3 has its published weights, under which its coefficients can jump along a path, so the barriers are HSE06's without it. Only each route's highest saddle was repeated.", "search": "The learned potential PET-MAD-S v1.6.0, corrected to this case's 12 r²SCAN+rVV10 points, proposed the structures. From 8 unlike places it found 2 sites and traced 1 path between sites. Exchange with the surface's atoms isn't covered. Every energy here is DFT's, but which sites a saddle joins, and the stability of each point in other directions, rest on that corrected potential.", "left_out": "The energies have no zero-point or thermal part, and no spin–orbit coupling. The cell is neutral, and the surface has no defects but those named."}, "known_errors": ["Against 87 measured barriers on flat faces, mostly of metals, r²SCAN+rVV10's median error is 26% (0.08 eV), more often too high than too low, which misses our mark of 20%. Between cases that share an adatom or a substrate and differ by over 0.1 eV, it has the right order in 169 of 186 pairs, with a mean error of 47% of the mean difference. The measurements have errors too, and those of different laboratories sometimes differ severalfold. Only 9 of them aren't on metals (Ge(001), Si(001), TiO2(110), graphene), and there the median error is 31% (0.09 eV), or 26% in PBEsol.", "Against 26 measured adsorption energies of metal atoms, nearly all on metals, r²SCAN+rVV10's median error is 26% (0.53 eV; always guessing the measured median gives 15%), and it binds too strongly in 21. That misses our mark of 10%.", "A harder search from other starts, begun on another potential, was made for 10 random cases of this sort. It changed 1 of 8 barriers by over 0.03 eV (+0.03 eV), and 1 more had a value in only one of the searches. Rearranged structures are only met by chance, and it met one over 0.1 eV below the usual search's lowest in none of those cases. In one its lowest site was 0.4 eV (15%) higher.", "In 5 random cases on sheets, a wider cell changed barriers by a mean of 0.01 eV (2% of their mean size) and at most 0.02 eV, and adsorption energies by a mean of 0.03 eV (1% of their mean size) and at most 0.08 eV. In 1 case the larger cell gave no barrier."], "meanings": "An adsorption energy is from the clean slab and the free atom, and is negative where the atom binds. A barrier for hopping is the highest saddle on the lowest route that was found from the adatom's lowest site to a copy of it, less that site's energy. A structure counts as rearranged, and not as a site, if an atom of the slab has left its place, or if the adatom lies over 2 Å below where it would touch the slab from above (by covalent radii).", "energies_eV": {"barrier for hopping, in the easiest direction": {"r²SCAN+rVV10": 0.037, "rev-vdW-DF2": 0.019, "PBEsol": 0.069, "HSE06": 0.019}, "adsorption energy": {"r²SCAN+rVV10": -0.21, "rev-vdW-DF2": -0.159, "PBEsol": -0.208, "HSE06+D3(BJ)": -0.475}}, "agreement_between_methods": ["The barrier for hopping spans 0.050 eV among these 4 methods, or 139% of their mean size.", "The adsorption energy spans 0.316 eV among these 4 methods, or 120% of their mean size.", "They agree on the sign of each energy that more than one of them gives."], "rates_per_second": {"about": "At 25, 100, 250 and 400 °C, for crossing one copy of that saddle from the site that its barrier counts from, by transition-state theory with no tunnelling or recrossing. Every method takes r²SCAN+rVV10's prefactors, which treat the adatom alone, on a held slab, as a quantum harmonic oscillator. The prefactors haven't been checked against measurements, and an error of 0.1 eV in a barrier changes a rate 49-fold at 25 °C and 5.6-fold at 400 °C.", "hopping, in the easiest direction": {"prefactor": "9.5e11, 9.5e11, 9.5e11, 9.5e11 (from vibrations of 0.9, 0.9 and 1.1 THz at the site, and 0.9 and 1.1 THz across the saddle)", "note": "The barrier is under 3 kT from 25 °C in r²SCAN+rVV10, rev-vdW-DF2, PBEsol and HSE06. The motion is then no longer by separate hops, and the rate is only a scale.", "r²SCAN+rVV10": "2.3e11, 3.0e11, 4.2e11, 5.0e11", "rev-vdW-DF2": "4.5e11, 5.3e11, 6.2e11, 6.9e11", "PBEsol": "6.5e10, 1.1e11, 2.1e11, 2.9e11", "HSE06": "4.5e11, 5.3e11, 6.2e11, 6.9e11", "fastest_over_slowest": "7, 4.7, 3, 2.4"}}, "routes_in_r²SCAN+rVV10": {"barrier for hopping, in the easiest direction": "Routes of this height span the whole plane. On the corrected potential one of them has 2 moves, of 2.0 and 2.1 Å, and advances by (1.8, 3.1) Å."}, "sites_and_saddles_in_r²SCAN+rVV10": {"lowest site": {"place": "the site above Mo", "nearest_neighbours_A": "1 Te at 3.44, 2 Te at 3.45", "height_over_the_clean_slab's_outermost_atom_A": 2.77, "most_displaced_atom_of_the_slab": "Mo, by 0.03 Å", "adatom's_Bader_charge_e": 0.04, "adatom's_Hirshfeld_moment_muB": 0.0, "highest_filled_and_lowest_empty_level_at_the_sampled_k_points_from_the_vacuum_eV": {"r²SCAN+rVV10": [-5.23, -3.84], "HSE06+D3(BJ)": [-5.34, -3.6]}, "atoms_around_the_adatom_A": "Zn 0.00 0.00 0.00; Te 1.78 1.03 -2.76; Te 0.00 -2.06 -2.76; Te -1.79 1.03 -2.76; Mo 0.00 0.00 -4.54; Te 3.55 -2.05 -2.77; Te 0.00 4.10 -2.77; Te -3.55 -2.05 -2.77"}, "saddle of the hop": {"energy_over_the_lowest_site_eV": 0.037, "place": "0.7 Å from a hexagon's centre", "nearest_neighbours_A": "2 Te at 3.49, 1 Te at 4.06", "height_over_the_clean_slab's_outermost_atom_A": 2.98, "most_displaced_atom_of_the_slab": "Te, by 0.02 Å", "adatom's_Bader_charge_e": 0.03, "adatom's_Hirshfeld_moment_muB": 0.0, "highest_filled_and_lowest_empty_level_at_the_sampled_k_points_from_the_vacuum_eV": {"r²SCAN+rVV10": [-5.21, -3.83], "HSE06+D3(BJ)": [-5.33, -3.6]}, "adatom's_rough_share_of_the_motion_along_the_path": 0.98, "atoms_around_the_adatom_A": "Zn 0.00 0.00 0.00; Te 1.78 -0.31 -2.98; Te -1.79 -0.31 -2.98; Te 0.00 2.76 -2.97; Te 0.00 -3.37 -2.97; Mo 0.00 -1.32 -4.76"}, "other site 1": {"energy_over_the_lowest_site_eV": 0.029, "place": "a hexagon's centre", "nearest_neighbours_A": "1 Te at 3.63, 1 Te at 3.64, 1 Te at 3.66", "height_over_the_clean_slab's_outermost_atom_A": 3.01, "most_displaced_atom_of_the_slab": "Te, by 0.01 Å", "adatom's_Bader_charge_e": 0.03, "adatom's_Hirshfeld_moment_muB": 0.0, "highest_filled_and_lowest_empty_level_at_the_sampled_k_points_from_the_vacuum_eV": {"r²SCAN+rVV10": [-5.2, -3.82]}, "atoms_around_the_adatom_A": "Zn 0.00 0.00 0.00; Te -1.77 -1.00 -3.00; Te 1.79 -1.00 -3.00; Te 0.01 2.08 -3.00; Te 0.01 -4.06 -3.00; Te -3.54 2.07 -3.00; Te 3.55 2.07 -3.00"}}, "clean_surface": {"band_edges_on_a_Γ_centred_3x3_mesh_from_the_vacuum_eV": {"r²SCAN+rVV10": [-5.07, -3.9], "HSE06+D3(BJ)": [-5.21, -3.7]}, "the_same_at_the_k_points_of_the_adatom's_runs,_which_can_miss_the_edges": {"r²SCAN+rVV10": [-5.17, -3.78], "HSE06+D3(BJ)": [-5.31, -3.57]}}, "free_atom": {"moment_muB": {"r²SCAN+rVV10": 0.0, "rev-vdW-DF2": 0.0, "PBEsol": 0.0, "HSE06+D3(BJ)": 0.0}}, "run_times": ["r²SCAN+rVV10 scan of a sheet's lattice constant in the DFT code (3 atoms): 17 s on 8 vCPUs (AMD EPYC).", "r²SCAN+rVV10 relaxation of a clean slab (48 atoms): 219 s on 16 vCPUs (AMD EPYC).", "search for sites and paths on the learned potential PET-MAD-S v1.6.0 (49 atoms): 40 s on 8 vCPUs (AMD EPYC).", "r²SCAN+rVV10 single points that steer the search in the DFT code, 5 runs (49 atoms): 9 to 20 s each on one H100.", "search for sites and paths on the learned potential PET-MAD-S v1.6.0, corrected to the DFT points so far, 3 runs (49 atoms): 83 to 110 s each on 8 vCPUs (AMD EPYC, Intel Xeon).", "r²SCAN+rVV10 points that settle a minimum, and its search for lower states, in the DFT code, 2 runs (49 atoms): 34 to 38 s each on one H100.", "r²SCAN+rVV10 points that settle a saddle, and its search for lower states, in the DFT code (49 atoms): 37 s on one H100.", "r²SCAN+rVV10 single point of a clean slab, with the search for lower states, in the DFT code (48 atoms): 441 s on 16 vCPUs (Intel Xeon).", "r²SCAN+rVV10 states of a free atom in the DFT code (1 atoms): 23 s on 8 vCPUs (AMD EPYC).", "r²SCAN+rVV10 single point of a clean slab, for its band edges, in the DFT code (48 atoms): 10 s on 32 vCPUs (Intel Xeon).", "r²SCAN+rVV10 single points for the adatom's vibrations in the DFT code, 2 runs (49 atoms): 17 to 22 s each on one H100.", "rev-vdW-DF2 scan of a sheet's lattice constant in the DFT code (3 atoms): 22 s on 8 vCPUs (AMD EPYC).", "rev-vdW-DF2 relaxation of a clean slab, 2 runs (48 atoms): 20 to 241 s each on 16 vCPUs (Intel Xeon 6975P-C, Intel Xeon Platinum 8488C).", "rev-vdW-DF2 single point of a clean slab, with the search for lower states, in the DFT code (48 atoms): 79 s on 16 vCPUs (AMD EPYC).", "rev-vdW-DF2 states of a free atom in the DFT code (1 atoms): 14 s on 8 vCPUs (AMD EPYC).", "rev-vdW-DF2 points that settle a minimum, and its search for lower states, in the DFT code, 2 runs (49 atoms): 23 to 40 s each on one H100.", "rev-vdW-DF2 points that settle a saddle, and its search for lower states, in the DFT code (49 atoms): 38 s on one H100.", "PBEsol scan of a sheet's lattice constant in the DFT code (3 atoms): 17 s on 8 vCPUs (AMD EPYC).", "PBEsol relaxation of a clean slab, 2 runs (48 atoms): 15 to 191 s each on 16 vCPUs (AMD EPYC, Intel Xeon).", "PBEsol single point of a clean slab, with the search for lower states, in the DFT code (48 atoms): 82 s on 16 vCPUs (Intel Xeon).", "PBEsol states of a free atom in the DFT code (1 atoms): 11 s on 8 vCPUs (AMD EPYC).", "PBEsol points that settle a minimum, and its search for lower states, in the DFT code, 2 runs (49 atoms): 27 s each on one H100.", "PBEsol points that settle a saddle, and its search for lower states, in the DFT code (49 atoms): 25 s on one H100.", "HSE06+D3(BJ) single point of a clean slab, with the search for lower states, in the DFT code (48 atoms): 46 s on one H100.", "HSE06+D3(BJ) states of a free atom in the DFT code (1 atoms): 31 s on 8 vCPUs (AMD EPYC 9755).", "HSE06+D3(BJ) single point of a clean slab, for its band edges, in the DFT code (48 atoms): 9 s on one H100.", "HSE06+D3(BJ) single points, with the search for lower states, in the DFT code (49 atoms): 77 s on one H100."]}